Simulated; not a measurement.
{"formula": "BaAg2GeTeSe3", "space_group": "P1", "property": "second-order optical susceptibility", "method": {"name": "r²SCAN perturbation theory to third order, for the electrons at low frequency with the ions held, on the structure from r²SCAN+rVV10", "program": "The DFT code, with our own scripts for the figures over directions", "known_error": "The error of these figures isn't known, since our tests against measurement counted no such run."}, "notes": ["The response has local fields but no excitons, and keeps r²SCAN's own gap, which is about 0.2 eV on its k-mesh, though a mesh can miss the band edges.", "The values leave out spin–orbit coupling.", "The remaining notes are on the crystal's structure and ground state.", "r²SCAN+rVV10 puts Cu's and Ag's filled d levels too high, so such a compound's gap is typically 0.6 to 1.1 eV too narrow, and can close."], "caution": "Some of these results are doubtful; see the notes after them.", "structure": {"cell": {"a": 6.522, "b": 6.582, "c": 6.675, "alpha": 112.35, "beta": 114.11, "gamma": 100.65}, "sites": [["Ag", "1a", 0, 0, 0], ["Ag", "1a", 0.379, 0.3477, 0.0063], ["Ba", "1a", 0.2007, 0.6664, 0.531], ["Ge", "1a", 0.6655, 0.1412, 0.4871], ["Te", "1a", 0.0247, 0.5168, 0.9044], ["Se", "1a", 0.3093, 0.1692, 0.486], ["Se", "1a", 0.6575, 0.1313, 0.1251], ["Se", "1a", 0.7137, 0.8003, 0.5051]], "relaxed_in": "r²SCAN+rVV10", "starting_structure": "a calculated one from the Open Quantum Materials Database"}, "values": {"powder_d_pm_per_V": null, "largest_d_with_pump_and_harmonic_polarised_alike_pm_per_V": null}, "ground_state": {"method": "r²SCAN+rVV10", "program": "dft", "energy_above_hull_meV_per_atom": 25, "magnetic_order": "none"}, "notes_on_the_results": {"notes": ["This run failed a check, so its figures are only in these notes, as calculated, and aren't given as values. In r²SCAN+rVV10 the gap is only 0.17 eV, under our limit of 0.3 eV, below which a response of third order may be far off. In r²SCAN+rVV10 the least direct gap is only 0.17 eV, under our limit of 0.7 eV, below which a response of third order depends strongly on the gap, and may not be converged.", "d = χ⁽²⁾/2 in pm/V, with x along a and y in the plane of a and b: d₂₂ = −1180, d₂₃ = −383, d₁₆ = −314, d₁₁ = −275, d₃₁ = −208, d₁₃ = −102, d₃₂ = +86.3, d₃₃ = −82.7, d₁₄ = −55.6, d₁₂ = +45.9, and symmetry gives the rest.", "Kurtz and Perry's root mean square over orientations, as for a powder, is 718 pm/V. With the pump and its harmonic polarised alike, d reaches 1212 pm/V, at θ = 79° from z and φ = −85° from x.", "The electrons' refractive index at low frequency is 2.659 for light polarised at θ = 82° from z and φ = −148° from x; 2.812 at θ = 53° from z and φ = 116° from x; 2.952 at θ = 38° from z and φ = −47° from x (x lies along a, and z is normal to a and b). Miller's ratio, the powder's d over the cube of the mean susceptibility of 6.90, is 2.188 pm/V. The run bounds its own numerical error at 0.51 pm/V in an entry of d."]}, "run_times": {"this_property": ["r²SCAN DFPT Raman tensors and χ⁽²⁾ with their ground state (8 atoms, 4×4×4 k-mesh, 7×7×7 k-mesh for the density and further k-points of its own for the field's response): 50 min on 16 vCPUs (Intel Xeon)."]}}